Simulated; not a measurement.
{"formula": "Er3Al5O12", "space_group": "Ia-3d", "property": "sound speeds, the Debye temperature, and rough estimates of the thermal conductivity", "method": {"name": "Christoffel's equation for sound, starting from the crystal as relaxed in r²SCAN+rVV10", "program": "dft", "run_in": "r²SCAN+rVV10", "by_quantity": ["Debye temperature, longitudinal speed of sound, transverse speed of sound: r²SCAN+rVV10, from the elastic constants"], "in_general": "The elastic constants, from strained cells in the ground state's own method, give the speeds and the Debye temperature. Cahill's model gives the conductivity of a glass, and Slack's formula a rough one for the crystal, with no scattering calculated and the anharmonicity guessed from Poisson's ratio. In our test on 51 measured crystals, with r²SCAN's elastic constants, Slack's was typically off by a factor of 2.6, either way. The ground state's own program gives the stresses. Our own scripts fit the elastic constants to them, and apply the published formulas.", "caveats": ["Our PAW files hold the 4f electrons of Er in the core, as those of a trivalent ion, so its 4f moments and levels are left out unless a method treats that shell by name."]}, "structure": {"cell": {"a": 11.904}, "sites": [["Er", "24c", 0.125, 0, 0.25], ["Al", "16a", 0, 0, 0], ["Al", "24d", 0.375, 0, 0.25], ["O", "96h", 0.0301, 0.0521, 0.6492]], "relaxed_in": "r²SCAN+rVV10", "starting_structure": "a measured one from the Crystallography Open Database"}, "values": {"longitudinal_sound_speed_of_a_polycrystal_in_km/s": 7.39, "shear_sound_speed_of_a_polycrystal_in_km/s": 4.26, "Debye_mean_of_the_sound_speeds_in_km/s": 4.73, "highest_sound_speed_in_any_direction_in_km/s": 7.41, "lowest_sound_speed_in_any_direction_in_km/s": 4.22, "acoustic_impedance_of_a_polycrystal_in_MRayl": 48.2, "Debye_temperature_from_the_elastic_constants_in_K": 642, "least_lattice_thermal_conductivity_at_300_K_by_Cahill's_model_in_W/(m_K)": 1.42, "lattice_thermal_conductivity_at_300_K_by_Slack's_formula_in_W/(m_K)": 6.1}, "notes_on_the_results": {"notes": ["Sound, from the elastic constants by the DFT code's r²SCAN+rVV10: in a polycrystal 7.39 km/s lengthwise and 4.26 in shear, from a bulk modulus of 199 GPa, a shear modulus of 118 GPa and a density of 6.53 g/cm³. Its acoustic impedance is 48.2 MRayl.", "The three waves' speeds in km/s are 7.36, 4.28 and 4.28 along a. Over all directions they range from 4.22 to 7.41.", "Debye temperature: 642 K, from a mean speed of 4.73 km/s, which is over the single crystal's directions and weights the slowest waves most.", "Cahill's model gives 1.42 W/(m K) at 300 K for the conductivity that its lattice would have as a glass, which is roughly the least that it could have.", "Slack's formula gives 6.1 W/(m K) at 300 K, for 80 atoms in the primitive cell and a Grüneisen parameter of 1.51, which is only guessed from Poisson's ratio, 0.25. No scattering of phonons was calculated."]}, "run_times": {"this_calculation": ["r²SCAN+rVV10 relaxation in a fixed cell for the elastic constants, 2 runs (80 atoms, 3×3×3 k-mesh, 5 steps): 44 to 72 s each on 16 vCPUs."]}}